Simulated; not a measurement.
{"formula": "LaV2Si2C", "space_group": "P4/mmm", "property": "magnetic ground state among collinear orders", "method": {"name": "r²SCAN", "program": "dft", "known_error": "On metals of V to Ni other than oxides and halides in our tests, it told rightly whether a magnet has a net moment or is an antiferromagnet in 82 of 96, made strong magnets' net moments 14% too large on average, and gave moments to 13 of 22 that have no magnetic order. Its competing phases and elements may have used any of our builds. Put on one zero, their energies agreed within 0.13 meV per atom in nine of ten, but about one magnetic run in fifty ended in another state."}, "notes": ["The moments are spins alone, and a site's is that within a sphere whose radius is about 0.4 of its atom's shortest bond.", "The polarisation is averaged over about 0.1 eV.", "Moments that are too large can reverse the polarisation's sign, as they do in iron.", "In our tests r²SCAN made most magnetic metals' net moments too large, a few by over half. A weak moment can be several times too large, and even a large one may not be real."], "caution": "Some of these results are doubtful; see the notes after them.", "values": {"magnetic_order": "ferromagnetic", "kind_of_order_is_decided_in_this_method": false, "net_moment_μB_per_formula_unit": 1.66, "magnetisation_T": 0.21, "site_moments_μB": {"V": 0.68, "Si": -0.03, "C": -0.12}, "spin_polarisation_at_fermi_level_percent": 0, "list_of_orders": [{"order": "parallel spins", "energy_meV_per_magnetic_atom": 0}, {"order": "spins opposed in half of the V–V pairs at 2.90 Å, none of the other V–V pairs at 4.09 Å and none of the V–V pairs at 5.58 Å", "energy_meV_per_magnetic_atom": 4.3}, {"order": "spins opposed in none of the V–V pairs at 2.90 Å, none of the other V–V pairs at 4.09 Å and all of the V–V pairs at 5.58 Å", "energy_meV_per_magnetic_atom": 11.4}, {"order": "spins opposed in all of the V–V pairs at 2.90 Å, none of the other V–V pairs at 4.09 Å and none of the V–V pairs at 5.58 Å", "energy_meV_per_magnetic_atom": 19.9}]}, "structure": {"cell": {"a": 4.095, "c": 5.579}, "sites": [["La", "1a", 0, 0, 0], ["V", "2e", 0, 0.5, 0.5], ["Si", "2h", 0.5, 0.5, 0.2244], ["C", "1b", 0, 0, 0.5]], "relaxed_in": "r²SCAN", "starting_structure": "a calculated one from the Alexandria database"}, "ground_state": {"method": "r²SCAN", "program": "dft", "energy_above_hull_meV_per_atom": 41}, "notes_on_the_results": {"notes": ["By their coarse meshes of k-points, the list's energies can be several meV off.", "The magnetic order is undecided, since the lowest states are too close to rank with confidence. One of them has opposed spins and no net moment, and the values are for another.", "This is the lowest state found from ten collinear starts. The list's distances and energies, per V, are from rougher runs with fewer k-points, on the structure relaxed from parallel spins. With the two compared states relaxed and with the full k-points, the best other state lies 3.3 meV per V higher. The best other state turns over less often than the simplest orders do, as with two layers up and two down, or unevenly, as with one spin in four. Against parallel spins, the lowest of the simplest lies at +14.9 meV per V with the full k-points. The list leaves out further states, from +30 up."]}}